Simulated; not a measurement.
{"material": "amorphous SiO₂/largely crystalline HfO₂ with an oxide layer of 50% Al and 50% Ge", "family": "dipole layers between amorphous silica and largely crystalline hafnia", "design": {"dopant": "Ge", "codopant": "Al", "share": 50}, "added_cations_1e14_per_cm2": {"Al": 3.63, "Ge": 3.63}, "method": "Learned potentials made this structure. NEP89 quenched the two films, and PET-MAD relaxed them, and then, with every mass set to 25 u, melted the middle of the stack at 5000 K, held it at 3200 K for 4.5 ps, cooled it to 1400 K in 9 ps and then to 100 K, and relaxed it. r²SCAN at 500 eV (PAW, Γ point, dipole correction) then relaxed it for up to 12 steps, towards 0.12 eV/Å. Atoms tagged 0 stayed where the potentials put them, and those tagged 2 moved as one body. The undoped stacks' and crystalline oxides' values were calculated beforehand in the DFT code, with the same PAW files. A threshold shift is the vacuum step of a blank, which is the same stack with a layer of HfO₂, less this stack's.", "check_against_measurements": "This method missed its check: for six elements, differences between mean shifts were 0.32 V off, where 0.25 was allowed and predicting no change gives 0.44. That supports a large change's direction, and not its size. The other quantities are unchecked. Measured with Al alone, in other stacks: +40 mV for each 10¹⁴/cm² (Suarez-Segovia et al., IEEE Electron Device Letters), and +0.12 V for 0.56 nm of its oxide (Zheng et al., IEEE Transactions on Electron Devices, 2022). No measured shift was compared for Ge.", "limits": "There is no silicon channel, gate metal or fixed charge, and the layer was put at the interface by hand. The potentials have no explicit long-range electrostatics. PET-MAD's energies favour large dipoles more than r²SCAN's do, so it probably exaggerates differences between layers. The slab's free faces can set its gap. The melt's height is fixed by an assumed volume for each oxide, which the added thickness mostly repeats.", "note": "This is one small glass. Its step scatters from glass to glass by 0.6 to 1.2 V, depending on the layer, so only the mean of many is a prediction. A state's shares are as the DFT code divides it among the atoms, and another division would give other shares.", "zero_of_the_shifts": "The blank only adds HfO₂ to HfO₂, which should shift nothing, yet its vacuum step lies 0.26 ± 0.05 V from that of the stack with no layer, for an unknown cause. So the zero of these shifts is unsure by about that much, and those from the blank were mostly more negative than the measured ones.", "threshold_shift_of_all_cells_V": {"mean": 0.237, "standard_error": 0.084, "cells": 124, "mean_from_the_stack_with_no_layer": 0.502}, "r2SCAN": {"vacuum_step_hafnia_less_silica_eV": -2.51, "slab_gap_eV": 3.746, "highest_filled_state_shares": {"Si": 0.02, "O": 0.96, "Hf": 0.02, "Ge": 0.0, "Al": 0.0}, "lowest_empty_state_shares": {"Si": 0.0, "O": 0.41, "Hf": 0.59, "Ge": 0.0, "Al": 0.0}, "threshold_shift_V": 0.657, "largest_force_left_eV_per_angstrom": 0.467, "dopants": {"Al": {"effective_coordination_number": 4.09, "oxygen_bond_angstrom": 1.778, "share_of_its_oxygens_on_Si": 0.24, "share_of_its_oxygens_on_Hf": 0.65}, "Ge": {"effective_coordination_number": 4.09, "oxygen_bond_angstrom": 1.765, "share_of_its_oxygens_on_Si": 0.29, "share_of_its_oxygens_on_Hf": 0.65}}, "Si_O_Si_bridges": 42, "oxygens_on_one_Si": 12, "O_O_bonds": 0}, "structure_from_the_learned_potentials": {"cell_angstrom": [10.5, 10.5, 29.0], "elements": "Si Si Si O O O O O Si O O O O O O O O O Si O Si O O O Si O O O O O Si O Si O O Si Si O Si Si Si O O O Si O O O Si O O Si O Si Si O O O O O O O O Si O O O Si Si O Si Si Hf O O Hf Hf O Hf O O O O O O Hf O Hf O Hf Hf O O Hf Hf O O O O Hf O O Hf O O O O Hf Hf Hf O Hf O O O O O Hf O O O O O Hf O Hf Hf O Hf O O O Hf O Hf O O O O O Hf O O O O O O O O O Ge Ge O Al O O Ge O O O O Al O Al Al Ge", "tags": "1010001100100101101101001010101101011000111101100110110100011001010110001221222122211212222212121222111211211122111121211121212211112222212111211111111111111111111111", "positions_angstrom": [[6.42, 7.629, 11.318], [5.356, 6.507, 6.003], [4.157, 1.109, 9.676], [4.18, 5.397, 5.842], [1.628, 4.806, 5.77], [1.114, 8.47, 7.937], [4.212, 2.543, 10.449], [7.732, 1.03, 14.914], [8.049, 5.33, 6.215], [6.78, 2.412, 8.668], [0.362, 1.239, 10.701], [6.089, 2.103, 6.151], [2.906, 4.525, 8.066], [1.761, 0.138, 12.525], [0.042, 10.028, 6.138], [8.713, 4.297, 12.504], [7.679, 6.598, 11.48], [6.75, 5.894, 5.41], [3.291, 5.514, 9.286], [7.028, 9.1, 11.587], [1.043, 8.726, 6.345], [5.619, 7.797, 9.898], [2.514, 9.02, 5.786], [9.442, 9.755, 8.471], [0.077, 2.213, 9.472], [4.476, 9.098, 7.689], [6.664, 3.525, 10.913], [7.927, 3.803, 6.723], [10.423, 5.755, 11.448], [8.487, 1.21, 6.92], [8.796, 5.432, 11.346], [2.724, 0.429, 9.964], [0.017, 8.71, 9.095], [1.105, 3.686, 12.351], [3.513, 2.834, 6.129], [1.466, 0.095, 10.964], [7.538, 2.42, 10.085], [0.571, 7.324, 5.684], [4.574, 1.642, 6.502], [4.758, 7.742, 8.523], [6.111, 1.115, 14.456], [9.034, 2.593, 9.58], [5.244, 0.14, 10.384], [5.916, 0.549, 12.949], [0.358, 5.767, 6.123], [0.821, 3.625, 9.728], [0.795, 9.206, 10.424], [5.62, 6.753, 7.586], [9.351, 6.058, 8.649], [2.319, 5.462, 10.565], [8.729, 5.059, 9.75], [4.083, 9.208, 6.108], [4.747, 5.055, 9.877], [1.041, 4.598, 11.03], [9.804, 0.37, 7.342], [9.677, 7.405, 9.445], [4.896, 7.964, 5.384], [0.142, 5.61, 7.744], [4.504, 1.344, 8.107], [7.576, 1.08, 10.974], [4.6, 4.283, 12.397], [0.369, 1.413, 8.047], [4.37, 0.25, 5.684], [5.071, 3.839, 10.896], [9.456, 5.36, 5.388], [3.195, 7.365, 14.71], [3.315, 7.041, 8.689], [0.925, 9.549, 16.114], [6.422, 0.082, 11.493], [8.207, 6.273, 7.535], [3.06, 4.377, 6.443], [7.349, 2.369, 7.132], [5.003, 9.676, 19.576], [9.934, 5.147, 23.56], [6.438, 7.954, 23.615], [8.262, 0.251, 19.292], [1.188, 9.105, 23.184], [9.936, 10.397, 23.561], [8.185, 3.855, 23.189], [8.869, 7.599, 16.998], [1.186, 7.636, 21.794], [1.184, 5.111, 21.602], [2.935, 5.148, 23.556], [10.16, 1.035, 19.974], [6.56, 6.365, 19.905], [2.936, 1.272, 22.086], [7.243, 9.787, 17.115], [8.188, 9.104, 23.189], [6.433, 2.705, 23.616], [6.435, 1.268, 22.091], [1.185, 3.856, 23.184], [8.184, 2.384, 21.802], [6.38, 1.024, 19.973], [2.937, 6.522, 22.086], [8.318, 4.557, 19.624], [4.694, 10.361, 21.603], [0.258, 2.162, 14.509], [2.937, 7.958, 23.611], [4.691, 5.112, 21.604], [4.686, 3.855, 23.186], [3.217, 6.411, 19.9], [2.922, 9.008, 19.728], [1.146, 10.046, 19.535], [8.187, 7.634, 21.8], [4.609, 0.485, 18.228], [10.031, 3.673, 19.674], [8.185, 5.108, 21.606], [4.885, 5.236, 19.512], [8.301, 7.601, 18.849], [5.039, 6.722, 14.332], [4.688, 7.636, 21.798], [9.934, 1.269, 22.088], [5.208, 3.142, 17.227], [1.048, 5.328, 14.577], [2.422, 1.186, 19.871], [6.325, 3.718, 19.641], [8.185, 10.359, 21.606], [10.254, 4.054, 13.784], [6.435, 5.146, 23.563], [6.937, 9.041, 19.504], [8.013, 5.263, 17.768], [9.95, 10.379, 16.281], [1.184, 10.361, 21.602], [9.924, 2.043, 16.491], [9.939, 7.957, 23.612], [1.368, 2.922, 19.486], [4.69, 9.105, 23.187], [1.184, 2.384, 21.795], [3.044, 7.488, 18.232], [9.633, 9.168, 19.244], [6.395, 5.302, 15.53], [9.436, 6.35, 19.881], [6.437, 6.519, 22.09], [4.686, 2.386, 21.796], [9.935, 6.52, 22.088], [6.436, 10.395, 23.565], [2.937, 10.398, 23.554], [4.03, 4.787, 14.97], [2.934, 2.708, 23.61], [1.513, 9.208, 17.604], [4.952, 2.299, 18.91], [3.401, 3.596, 19.405], [9.936, 2.707, 23.613], [1.839, 6.43, 17.08], [0.962, 2.417, 17.635], [3.038, 2.238, 13.96], [4.712, 8.518, 17.835], [8.98, 5.966, 14.795], [4.495, 5.85, 17.638], [1.828, 0.022, 15.292], [8.214, 10.032, 15.683], [4.247, 3.389, 13.861], [5.766, 2.7, 14.417], [5.55, 9.393, 16.499], [8.524, 8.839, 14.504], [0.573, 8.082, 15.347], [8.063, 5.102, 16.027], [8.551, 1.602, 17.855], [5.82, 8.07, 15.387], [9.005, 3.643, 15.678], [5.391, 7.194, 12.486], [5.006, 4.635, 16.445], [5.246, 0.258, 15.478], [9.324, 7.564, 15.336], [1.71, 1.152, 13.94], [1.792, 6.626, 15.364]]}, "structure_after_r2SCAN": {"cell_angstrom": [10.5, 10.5, 29.0], "elements": "Si Si Si O O O O O Si O O O O O O O O O Si O Si O O O Si O O O O O Si O Si O O Si Si O Si Si Si O O O Si O O O Si O O Si O Si Si O O O O O O O O Si O O O Si Si O Si Si Hf O O Hf Hf O Hf O O O O O O Hf O Hf O Hf Hf O O Hf Hf O O O O Hf O O Hf O O O O Hf Hf Hf O Hf O O O O O Hf O O O O O Hf O Hf Hf O Hf O O O Hf O Hf O O O O O Hf O O O O O O O O O Ge Ge O Al O O Ge O O O O Al O Al Al Ge", "tags": "1010001100100101101101001010101101011000111101100110110100011001010110001221222122211212222212121222111211211122111121211121212211112222212111211111111111111111111111", "positions_angstrom": [[6.394, 7.607, 11.347], [5.356, 6.507, 6.003], [4.146, 1.096, 9.658], [4.18, 5.397, 5.842], [1.628, 4.806, 5.77], [1.114, 8.47, 7.937], [4.184, 2.534, 10.42], [7.907, 1.129, 14.856], [8.049, 5.33, 6.215], [6.78, 2.412, 8.668], [0.36, 1.245, 10.676], [6.089, 2.103, 6.151], [2.906, 4.525, 8.066], [1.83, 0.173, 12.443], [0.042, 10.028, 6.138], [8.713, 4.176, 12.427], [7.679, 6.584, 11.5], [6.75, 5.894, 5.41], [3.301, 5.514, 9.273], [6.95, 9.094, 11.679], [1.043, 8.726, 6.345], [5.604, 7.782, 9.921], [2.514, 9.02, 5.786], [9.442, 9.755, 8.471], [0.081, 2.223, 9.452], [4.476, 9.098, 7.689], [6.669, 3.469, 10.901], [7.927, 3.803, 6.723], [10.425, 5.68, 11.523], [8.487, 1.21, 6.92], [8.78, 5.388, 11.349], [2.707, 0.412, 9.878], [0.017, 8.71, 9.095], [1.18, 3.63, 12.305], [3.513, 2.834, 6.129], [1.473, 0.103, 10.905], [7.563, 2.39, 10.065], [0.571, 7.324, 5.684], [4.574, 1.642, 6.502], [4.758, 7.742, 8.523], [6.271, 1.223, 14.424], [9.045, 2.62, 9.562], [5.219, 0.146, 10.417], [6.02, 0.764, 12.897], [0.358, 5.767, 6.123], [0.832, 3.632, 9.697], [0.785, 9.206, 10.425], [5.62, 6.753, 7.586], [9.351, 6.058, 8.649], [2.327, 5.472, 10.556], [8.736, 5.063, 9.753], [4.083, 9.208, 6.108], [4.767, 5.04, 9.83], [1.076, 4.57, 11.01], [9.804, 0.37, 7.342], [9.694, 7.394, 9.46], [4.896, 7.964, 5.384], [0.142, 5.61, 7.744], [4.504, 1.344, 8.107], [7.624, 1.003, 10.874], [4.641, 4.268, 12.318], [0.369, 1.413, 8.047], [4.37, 0.25, 5.684], [5.086, 3.808, 10.823], [9.456, 5.36, 5.388], [3.405, 7.362, 15.182], [3.315, 7.041, 8.689], [1.072, 9.546, 15.91], [6.435, 0.1, 11.479], [8.207, 6.273, 7.535], [3.06, 4.377, 6.443], [7.349, 2.369, 7.132], [5.251, 9.23, 19.372], [10.171, 4.686, 23.334], [6.674, 7.493, 23.389], [8.487, -0.144, 18.976], [1.425, 8.644, 22.958], [10.173, 9.936, 23.335], [8.422, 3.394, 22.963], [8.882, 7.092, 16.609], [1.423, 7.175, 21.568], [1.421, 4.65, 21.376], [3.172, 4.687, 23.33], [10.408, 0.593, 19.723], [6.746, 5.941, 19.738], [3.173, 0.811, 21.86], [7.546, 9.717, 17.025], [8.425, 8.644, 22.963], [6.67, 2.244, 23.39], [6.672, 0.808, 21.865], [1.422, 3.395, 22.958], [8.42, 1.923, 21.576], [6.603, 0.55, 19.76], [3.174, 6.061, 21.86], [8.51, 4.057, 19.43], [4.931, 9.9, 21.377], [0.336, 2.201, 14.439], [3.174, 7.497, 23.385], [4.928, 4.651, 21.378], [4.923, 3.394, 22.96], [3.503, 5.976, 19.68], [3.149, 8.566, 19.472], [1.378, 9.622, 19.293], [8.424, 7.174, 21.574], [4.972, 0.085, 17.949], [10.273, 3.283, 19.539], [8.422, 4.647, 21.38], [5.114, 4.771, 19.24], [8.459, 7.103, 18.66], [5.202, 6.764, 14.422], [4.925, 7.175, 21.572], [10.171, 0.808, 21.862], [5.533, 3.08, 17.317], [1.273, 5.35, 14.375], [2.694, 0.755, 19.647], [6.567, 3.224, 19.625], [8.422, 9.898, 21.38], [10.303, 4.132, 13.689], [6.672, 4.685, 23.337], [7.164, 8.584, 19.295], [8.038, 5.079, 17.734], [10.098, 10.371, 16.142], [1.421, 9.9, 21.376], [10.062, 2.079, 16.401], [10.176, 7.496, 23.386], [1.6, 2.534, 19.337], [4.926, 8.644, 22.96], [1.421, 1.923, 21.568], [3.345, 7.061, 17.999], [9.805, 8.73, 18.896], [6.645, 5.368, 15.432], [9.641, 5.934, 19.685], [6.674, 6.058, 21.864], [4.923, 1.925, 21.57], [10.172, 6.059, 21.861], [6.673, 9.934, 23.338], [3.174, 9.937, 23.328], [4.2, 4.763, 14.914], [3.171, 2.247, 23.384], [1.707, 9.17, 17.344], [5.19, 1.892, 18.797], [3.62, 3.17, 19.279], [10.173, 2.246, 23.387], [1.757, 6.254, 17.093], [1.193, 2.205, 17.454], [3.166, 2.219, 13.933], [5.003, 8.174, 17.65], [9.166, 5.923, 14.408], [4.69, 5.556, 17.425], [1.96, 0.018, 15.09], [8.384, 10.071, 15.519], [4.316, 3.409, 13.774], [5.838, 2.802, 14.521], [5.715, 9.434, 16.496], [8.686, 8.903, 14.32], [0.688, 8.052, 15.197], [8.347, 5.349, 15.975], [8.727, 1.54, 17.82], [6.057, 8.208, 15.251], [9.317, 3.842, 15.739], [5.385, 7.135, 12.527], [5.355, 4.38, 16.207], [5.5, 0.301, 15.442], [9.469, 7.532, 14.969], [1.773, 1.217, 13.82], [1.874, 6.559, 15.384]]}, "run_times": ["melt and quench of 2 cells with the learned potential PET-MAD, 64 runs (166 atoms): 2,075 to 5,449 s each on 4 vCPUs (AMD EPYC, Intel Xeon).", "r²SCAN relaxation, 128 runs (166 atoms): 101 to 726 s each on 16 vCPUs (AMD EPYC, Intel Xeon).", "HSE06 single point, 4 runs (166 atoms): 355 to 490 s each on 16 vCPUs (AMD EPYC)."]}